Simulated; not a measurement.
{"material": "amorphous SiO₂/largely crystalline HfO₂ with an oxide layer of 75% Sr and 25% Mo", "family": "dipole layers between amorphous silica and largely crystalline hafnia", "design": {"dopant": "Sr", "codopant": "Mo", "share": 25}, "added_cations_1e14_per_cm2": {"Mo": 1.81, "Sr": 5.44}, "method": "Learned potentials made this structure. NEP89 quenched the two films, and PET-MAD relaxed them, and then, with every mass set to 25 u, melted the middle of the stack at 5000 K, held it at 3200 K for 4.5 ps, cooled it to 1400 K in 9 ps and then to 100 K, and relaxed it. r²SCAN at 500 eV (PAW, Γ point, dipole correction) then relaxed it for up to 12 steps, towards 0.12 eV/Å. Atoms tagged 0 stayed where the potentials put them, and those tagged 2 moved as one body. The undoped stacks' and crystalline oxides' values were calculated beforehand in the DFT code, with the same PAW files. A threshold shift is the vacuum step of a blank, which is the same stack with a layer of HfO₂, less this stack's.", "check_against_measurements": "This method missed its check: for six elements, differences between mean shifts were 0.32 V off, where 0.25 was allowed and predicting no change gives 0.44. That supports a large change's direction, and not its size. The other quantities are unchecked. No measured shift was compared for Mo. Measured with Sr alone, in other stacks: the most negative of five caps of unknown dose (Kirsch et al., Applied Physics Letters, 2008), whose shifts were 0.25 to 0.6 V in size (Sivasubramani et al., VLSI Symposium 2007).", "limits": "There is no silicon channel, gate metal or fixed charge, and the layer was put at the interface by hand. The potentials have no explicit long-range electrostatics. PET-MAD's energies favour large dipoles more than r²SCAN's do, so it probably exaggerates differences between layers. The slab's free faces can set its gap. The melt's height is fixed by an assumed volume for each oxide, which the added thickness mostly repeats.", "note": "This is one small glass. Its step scatters from glass to glass by 0.6 to 1.2 V, depending on the layer, so only the mean of many is a prediction. A state's shares are as the DFT code divides it among the atoms, and another division would give other shares.", "zero_of_the_shifts": "The blank only adds HfO₂ to HfO₂, which should shift nothing, yet its vacuum step lies 0.26 ± 0.05 V from that of the stack with no layer, for an unknown cause. So the zero of these shifts is unsure by about that much, and those from the blank were mostly more negative than the measured ones.", "threshold_shift_of_all_cells_V": {"mean": -0.851, "standard_error": 0.081, "cells": 127, "mean_from_the_stack_with_no_layer": -0.588}, "r2SCAN": {"vacuum_step_hafnia_less_silica_eV": -2.467, "slab_gap_eV": 1.766, "highest_filled_state_shares": {"O": 0.95, "Si": 0.04, "Hf": 0.0, "Sr": 0.01, "Mo": 0.0}, "lowest_empty_state_shares": {"O": 0.41, "Si": 0.0, "Hf": 0.04, "Sr": 0.0, "Mo": 0.55}, "threshold_shift_V": 1.172, "largest_force_left_eV_per_angstrom": 0.106, "dopants": {"Mo": {"effective_coordination_number": 3.72, "oxygen_bond_angstrom": 1.754, "share_of_its_oxygens_on_Si": 0.12, "share_of_its_oxygens_on_Hf": 0.25}, "Sr": {"effective_coordination_number": 5.1, "oxygen_bond_angstrom": 2.514, "share_of_its_oxygens_on_Si": 0.64, "share_of_its_oxygens_on_Hf": 0.36}}, "Si_O_Si_bridges": 41, "oxygens_on_one_Si": 14, "O_O_bonds": 0}, "structure_from_the_learned_potentials": {"cell_angstrom": [10.5, 10.5, 29.0], "elements": "O O Si O O O O Si O O O Si O O O Si O Si Si O O O O O O O Si O Si Si O O O Si O O Si O Si O Si O O O O Si O O Si O Si O O O O Si O O Si O O Si Si O O Si Si O Si Si O O O O Hf O O O O O O O O O Hf Hf O Hf Hf O O Hf O Hf O O O Hf O Hf Hf O O O O O O Hf Hf O O O Hf Hf O O Hf O Hf O O Hf O O O Hf O O O O Hf Hf O Hf O O O Hf O O O O Hf Hf Sr O Sr O O Sr O O O Sr Mo O O O Sr Mo O O O Sr", "tags": "10001001100001100100101100100110101011111001100111110011100001001111001122121112221222121112211211212121222122111212121122221221111222112111212111111111111111111111", "positions_angstrom": [[6.472, 8.923, 9.724], [10.329, 9.98, 5.274], [3.38, 1.358, 5.977], [6.757, 5.049, 8.171], [0.677, 9.662, 9.872], [6.169, 8.656, 5.473], [4.841, 9.188, 7.656], [4.023, 8.577, 11.928], [3.851, 4.472, 11.958], [3.032, 5.545, 5.048], [8.821, 7.913, 5.35], [7.364, 7.682, 6.017], [7.902, 3.769, 6.202], [8.627, 7.319, 10.089], [3.274, 1.931, 10.201], [0.332, 0.782, 6.092], [10.494, 8.426, 7.382], [4.254, 2.04, 8.965], [10.331, 9.633, 8.471], [9.469, 2.91, 8.198], [8.045, 1.406, 15.752], [4.723, 3.605, 8.798], [4.959, 5.885, 9.871], [5.401, 0.835, 9.179], [10.488, 4.592, 6.494], [1.016, 7.548, 5.083], [8.96, 7.435, 11.732], [3.54, 8.05, 5.711], [9.413, 3.357, 6.637], [4.476, 5.804, 11.441], [9.908, 1.801, 13.878], [0.295, 0.471, 7.696], [8.946, 5.957, 12.434], [10.304, 8.426, 5.752], [3.505, 7.097, 11.618], [1.853, 0.997, 5.656], [0.225, 9.793, 11.442], [5.896, 6.187, 12.195], [2.377, 0.059, 13.502], [8.094, 4.124, 14.455], [8.056, 3.149, 15.805], [9.912, 2.078, 5.77], [6.963, 6.157, 5.713], [6.7, 3.888, 10.534], [0.883, 4.708, 8.975], [3.625, 4.202, 5.815], [1.872, 6.428, 7.214], [1.218, 0.282, 12.259], [7.824, 8.391, 9.078], [4.168, 9.398, 10.501], [5.814, 4.585, 9.43], [7.306, 1.829, 12.749], [3.558, 1.579, 7.584], [3.666, 2.724, 5.125], [3.539, 1.144, 13.736], [5.152, 9.716, 9.211], [2.886, 9.138, 12.901], [4.324, 0.111, 5.51], [2.386, 6.914, 5.73], [5.187, 4.408, 6.182], [7.48, 7.823, 7.616], [6.485, 7.427, 13.006], [4.714, 9.126, 6.054], [2.556, 3.998, 7.038], [10.361, 8.277, 11.984], [8.512, 5.716, 14.124], [8.068, 10.47, 16.564], [9.672, 2.93, 11.327], [6.7, 4.818, 6.559], [1.29, 4.928, 7.45], [7.182, 6.709, 14.305], [8.786, 9.674, 8.895], [6.292, 5.962, 23.887], [1.042, 8.716, 22.126], [2.679, 3.576, 18.608], [1.033, 5.988, 21.935], [1.052, 7.797, 18.102], [7.992, 7.982, 18.326], [8.042, 2.594, 18.524], [4.546, 8.718, 22.115], [4.544, 0.743, 21.93], [6.292, 0.712, 23.882], [9.469, 3.408, 16.559], [2.789, 5.964, 23.881], [9.794, 9.836, 22.424], [8.04, 1.999, 23.52], [2.894, 4.86, 20.204], [8.04, 7.248, 23.517], [1.006, 1.047, 19.842], [2.76, 2.133, 20.066], [9.802, 4.95, 20.283], [4.542, 2.001, 23.513], [4.54, 3.467, 22.124], [4.529, 1.086, 19.809], [6.582, 3.34, 16.495], [9.791, 8.401, 23.952], [2.837, 6.567, 15.837], [8.062, 1.162, 19.917], [6.289, 8.403, 23.939], [4.535, 6.323, 19.798], [4.541, 7.253, 23.508], [9.844, 2.211, 20.112], [6.289, 3.153, 23.948], [6.243, 2.174, 20.093], [1.037, 3.464, 22.124], [9.789, 5.959, 23.887], [8.047, 8.713, 22.126], [9.829, 8.962, 18.51], [9.787, 4.583, 22.417], [9.788, 3.151, 23.944], [6.226, 7.433, 20.004], [9.825, 7.454, 19.948], [8.028, 6.417, 19.8], [2.788, 4.584, 22.417], [4.48, 7.814, 18.224], [2.795, 8.402, 23.938], [2.754, 8.924, 18.66], [9.795, 0.71, 23.896], [9.772, 3.729, 18.583], [8.018, 5.07, 18.368], [2.789, 3.152, 23.944], [2.794, 9.835, 22.413], [8.047, 0.737, 21.939], [4.543, 5.988, 21.931], [4.533, 5.145, 17.981], [1.04, 1.999, 23.516], [2.796, 0.711, 23.881], [6.575, 9.83, 16.537], [8.269, 0.076, 18.222], [6.288, 10.139, 20.132], [6.353, 3.653, 18.57], [6.292, 4.584, 22.418], [8.038, 3.46, 22.124], [1.038, 7.25, 23.516], [9.801, 10.125, 20.234], [6.139, 4.903, 20.211], [8.039, 5.987, 21.935], [1.005, 6.311, 19.788], [2.864, 3.657, 16.412], [4.36, 10.336, 18.191], [1.037, 0.741, 21.935], [2.779, 10.099, 20.286], [6.298, 9.836, 22.413], [6.167, 8.937, 18.483], [0.773, 7.896, 15.194], [4.886, 4.935, 14.901], [1.008, 2.394, 9.565], [1.091, 10.28, 18.25], [7.735, 8.263, 12.345], [4.94, 1.283, 15.966], [5.326, 8.577, 12.951], [9.442, 9.612, 16.344], [4.528, 2.555, 18.276], [4.911, 2.476, 12.005], [3.818, 5.181, 16.176], [9.734, 6.24, 14.951], [1.619, 10.205, 14.875], [1.057, 4.952, 18.338], [8.918, 4.648, 9.751], [9.0, 1.718, 12.412], [1.011, 2.442, 18.249], [9.298, 0.103, 11.521], [2.758, 7.415, 20.039], [0.458, 1.375, 16.058]]}, "structure_after_r2SCAN": {"cell_angstrom": [10.5, 10.5, 29.0], "elements": "O O Si O O O O Si O O O Si O O O Si O Si Si O O O O O O O Si O Si Si O O O Si O O Si O Si O Si O O O O Si O O Si O Si O O O O Si O O Si O O Si Si O O Si Si O Si Si O O O O Hf O O O O O O O O O Hf Hf O Hf Hf O O Hf O Hf O O O Hf O Hf Hf O O O O O O Hf Hf O O O Hf Hf O O Hf O Hf O O Hf O O O Hf O O O O Hf Hf O Hf O O O Hf O O O O Hf Hf Sr O Sr O O Sr O O O Sr Mo O O O Sr Mo O O O Sr", "tags": "10001001100001100100101100100110101011111001100111110011100001001111001122121112221222121112211211212121222122111212121122221221111222112111212111111111111111111111", "positions_angstrom": [[6.445, 9.005, 9.708], [10.329, 9.98, 5.274], [3.38, 1.358, 5.977], [6.757, 5.049, 8.171], [0.676, 9.641, 9.864], [6.169, 8.656, 5.473], [4.841, 9.188, 7.656], [3.891, 8.813, 11.873], [3.946, 4.735, 12.083], [3.032, 5.545, 5.048], [8.821, 7.913, 5.35], [7.364, 7.682, 6.017], [7.902, 3.769, 6.202], [8.631, 7.499, 10.086], [3.232, 1.984, 10.176], [0.332, 0.782, 6.092], [10.494, 8.426, 7.382], [4.234, 2.059, 8.951], [10.331, 9.633, 8.471], [9.469, 2.91, 8.198], [7.318, 2.035, 15.396], [4.723, 3.605, 8.798], [4.838, 5.948, 9.808], [5.406, 0.894, 9.159], [10.488, 4.592, 6.494], [1.016, 7.548, 5.083], [8.881, 7.723, 11.711], [3.54, 8.05, 5.711], [9.413, 3.357, 6.637], [4.478, 6.042, 11.412], [9.532, 1.821, 13.769], [0.295, 0.471, 7.696], [8.845, 6.288, 12.453], [10.304, 8.426, 5.752], [3.45, 7.297, 11.624], [1.853, 0.997, 5.656], [0.167, 9.986, 11.374], [5.927, 6.601, 11.981], [2.217, 0.371, 13.418], [7.704, 4.555, 14.181], [7.516, 3.701, 15.56], [9.912, 2.078, 5.77], [6.963, 6.157, 5.713], [6.659, 4.072, 10.564], [0.876, 4.725, 8.974], [3.625, 4.202, 5.815], [1.872, 6.428, 7.214], [1.084, 0.569, 12.155], [7.79, 8.496, 9.034], [4.067, 9.515, 10.4], [5.753, 4.666, 9.418], [7.113, 1.897, 12.425], [3.558, 1.579, 7.584], [3.666, 2.724, 5.125], [3.33, 1.512, 13.612], [5.123, 9.782, 9.175], [2.763, 9.457, 12.819], [4.324, 0.111, 5.51], [2.386, 6.914, 5.73], [5.187, 4.408, 6.182], [7.48, 7.823, 7.616], [6.391, 7.827, 12.889], [4.714, 9.126, 6.054], [2.556, 3.998, 7.038], [10.276, 8.549, 12.074], [8.294, 6.1, 14.058], [7.517, 11.159, 16.26], [9.577, 3.146, 11.3], [6.7, 4.818, 6.559], [1.29, 4.928, 7.45], [7.027, 7.167, 14.233], [8.766, 9.756, 8.805], [5.722, 6.889, 23.583], [0.472, 9.643, 21.822], [2.146, 4.467, 18.301], [0.464, 6.915, 21.631], [0.474, 8.646, 17.83], [7.44, 8.837, 18.079], [7.471, 3.497, 18.311], [3.976, 9.645, 21.81], [3.974, 1.67, 21.626], [5.722, 1.639, 23.578], [8.936, 3.852, 16.33], [2.219, 6.89, 23.577], [9.224, 10.763, 22.12], [7.47, 2.926, 23.215], [2.324, 5.768, 19.904], [7.471, 8.175, 23.212], [0.473, 1.94, 19.534], [2.213, 3.046, 19.787], [9.227, 5.829, 19.968], [3.972, 2.928, 23.209], [3.97, 4.394, 21.82], [3.966, 1.978, 19.508], [6.067, 4.069, 16.232], [9.222, 9.328, 23.647], [2.292, 7.479, 15.657], [7.499, 2.027, 19.608], [5.72, 9.33, 23.634], [3.965, 7.215, 19.511], [3.972, 8.18, 23.204], [9.316, 3.091, 19.776], [5.72, 4.08, 23.644], [5.664, 3.057, 19.804], [0.468, 4.391, 21.819], [9.219, 6.886, 23.583], [7.478, 9.64, 21.822], [9.263, 9.822, 18.26], [9.217, 5.51, 22.112], [9.218, 4.078, 23.64], [5.661, 8.309, 19.73], [9.266, 8.332, 19.687], [7.474, 7.26, 19.481], [2.218, 5.511, 22.112], [3.907, 8.664, 17.944], [2.225, 9.33, 23.634], [2.188, 9.787, 18.346], [9.225, 1.638, 23.592], [9.24, 4.559, 18.245], [7.481, 5.935, 18.021], [2.219, 4.079, 23.64], [2.225, 10.762, 22.109], [7.477, 1.664, 21.634], [3.973, 6.915, 21.627], [3.99, 6.022, 17.717], [0.47, 2.926, 23.212], [2.226, 1.638, 23.576], [6.043, 10.482, 16.28], [7.73, 0.944, 17.893], [5.743, 11.032, 19.84], [5.791, 4.524, 18.273], [5.722, 5.511, 22.114], [7.468, 4.387, 21.82], [0.469, 8.177, 23.211], [9.23, 11.027, 19.945], [5.602, 5.799, 19.91], [7.469, 6.914, 21.631], [0.44, 7.183, 19.481], [2.373, 4.559, 16.085], [3.826, 11.19, 17.904], [0.467, 1.668, 21.631], [2.217, 10.997, 19.97], [5.728, 10.763, 22.109], [5.594, 9.773, 18.224], [0.109, 8.513, 15.09], [4.441, 6.039, 14.675], [0.949, 2.427, 9.577], [0.528, 11.143, 17.956], [7.683, 8.634, 12.265], [4.48, 1.988, 15.735], [5.209, 8.928, 12.859], [8.902, 10.322, 16.08], [3.966, 3.418, 17.976], [4.822, 2.663, 11.901], [3.306, 6.106, 15.905], [9.458, 6.502, 15.029], [1.416, 10.649, 14.801], [0.5, 5.814, 18.036], [8.899, 4.798, 9.66], [8.814, 1.845, 12.2], [0.528, 3.301, 17.936], [9.25, 0.298, 11.246], [2.182, 8.319, 19.749], [0.217, 2.047, 15.797]]}, "run_times": ["melt and quench of 2 cells with the learned potential PET-MAD, 64 runs (164 atoms): 2,013 to 4,847 s each on 4 vCPUs (AMD EPYC, Intel Xeon).", "r²SCAN relaxation, 128 runs (164 atoms): 104 to 1,006 s each on 16 vCPUs (AMD EPYC, Intel Xeon).", "HSE06 single point, 4 runs (164 atoms): 482 to 941 s each on 16 vCPUs (AMD EPYC, Intel Xeon)."]}